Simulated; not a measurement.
{"formula": "RbKPaO4", "space_group": "I4mm", "property": "relaxed structure and formation energy", "method": {"name": "r²SCAN", "program": "dft", "known_error": "On compounds of Pa to Cm in our tests, with or without rVV10, it missed over 50 measured formation enthalpies by 0.07 to 0.08 eV per atom and 147 volumes by 2.2% on average. Its competing phases and elements may have used any of our builds. Put on one zero, their energies agreed within 0.13 meV per atom in nine of ten, but about one magnetic run in fifty ended in another state."}, "notes": ["A learned potential took the relaxation's first steps, and DFT finished it. No distortion of lower symmetry was looked for, except any that an order of spins or orbitals brings, so the crystal may be unstable against one.", "The values with spin–orbit coupling rest on a further run, with no atom moved and the spins started along c. All the others leave it out. With Pa to Cm we haven't tested the coupling's effect on the formation energy against measurement, and it can differ much between functionals and between programs.", "The hull is built from a list of measured and predicted phases of these elements, in the same method. Most of those were relaxed by a learned potential and then loosely by DFT, which in a few left the potential's cell as it was.", "In our tests the cohesive energies of Th to Cm missed by up to 1 eV per atom.", "The states at the Fermi level are averaged over about 0.1 eV.", "A label such as O1 counts that element's sites, in the structure's order.", "The formation energy is relative to bcc Rb, bcc K, tetragonal Pa and O₂ molecules.", "Our list of phases has no other structure of this formula, so none was compared.", "Few compounds of Pa have been made, so a missing competing phase is likelier than usual.", "Protactinium has no stable isotope, so this crystal is radioactive.", "Without a U, r²SCAN can turn an insulating oxide or halide with moments into a metal.", "r²SCAN can give a metal moments that are too large, or that the real one lacks, and can choose the wrong order."], "caution": "Some of these results are doubtful; see the notes after them.", "structure": {"cell": {"a": 4.424, "c": 13.671}, "sites": [["Rb", "2a", 0, 0, 0], ["K", "2a", 0, 0, 0.3011], ["Pa", "2a", 0, 0, 0.6531], ["O", "2a", 0, 0, 0.5057], ["O", "2a", 0, 0, 0.7996], ["O", "4b", 0, 0.5, 0.1554]], "relaxed_in": "r²SCAN", "before_relaxation": {"source": "a calculated one from the Alexandria database", "space_group": "I4mm", "cell": {"a": 4.451, "c": 13.89}, "sites": [["Rb", "2a", 0, 0, 0], ["K", "2a", 0, 0, 0.304], ["Pa", "2a", 0, 0, 0.6547], ["O", "2a", 0, 0, 0.5087], ["O", "2a", 0, 0, 0.8], ["O", "4b", 0, 0.5, 0.1565]]}}, "values": {"formation_energy_eV_per_atom": -2.658, "energy_above_hull_meV_per_atom": 99, "cohesive_energy_eV_per_atom": 5.42, "band_gap_eV": 0.0, "states_at_fermi_level_per_eV_per_atom": 0.22, "unenhanced_sommerfeld_coefficient_mJ_per_K2_per_mol_of_atoms": 0.52, "density_g_per_cm3": 5.21, "volume_Å3_per_atom": 19.11, "magnetic_order": "ferromagnetic", "kind_of_order_is_decided_in_this_method": false, "net_moment_μB_per_formula_unit": 1.0, "formation_energy_with_spin_orbit_eV_per_atom": -2.702, "band_gap_with_spin_orbit_eV": 0.0, "states_at_fermi_level_with_spin_orbit_per_eV_per_atom": 0.45, "dimensions_of_bonding": 3, "is_polar": true, "nearest_neighbours_Å": {"Pa–O": 2.0, "Rb–O": 2.74, "K–O": 2.8}, "neighbours": {"Rb": "9 O (1 at 2.74, 4 at 3.07 and 4 at 3.13 Å)", "K": "9 O (1 at 2.80, 4 at 2.98 and 4 at 3.13 Å)", "Pa": "6 O (1 at 2.00, 1 at 2.02 and 4 at 2.21 Å) [PaO₆ octahedron, uneven bonds]", "O1": "1 Pa at 2.02 Å, 1 K at 2.80 Å and 4 Rb at 3.13 Å", "O2": "1 Pa at 2.00 Å, 1 Rb at 2.74 Å and 4 K at 3.13 Å", "O3": "2 Pa at 2.21 Å (178° apart), 2 K at 2.98 Å and 2 Rb at 3.07 Å"}, "shortest_distances_of_other_pairs_Å": {"K–Pa": 3.73, "Rb–Pa": 3.76}, "lowest_mixture_of_other_formulas": [{"formula": "RbPaO3", "space_group": "Pm-3m", "share_of_atoms": 0.476, "formation_energy_eV_per_atom": -3.357, "structure_is_from": "the Materials Project"}, {"formula": "K3PaO4", "space_group": "P2/c", "share_of_atoms": 0.381, "formation_energy_eV_per_atom": -2.691, "structure_is_by_analogy": true}, {"formula": "RbO2", "space_group": "Immm", "share_of_atoms": 0.143, "formation_energy_eV_per_atom": -0.936, "structure_is_by_analogy": true}], "energy_above_that_mixture_meV_per_atom": 99}, "notes_on_the_results": {"notes": ["Through its 6 O, Pa shares corners with 4 Pa (Pa–O–Pa 178°). That count leaves out Rb and K.", "The magnetic order is undecided, since the lowest states are too close to rank with confidence.", "It has no gap, as the valence and conduction bands overlap, by at least 0.28 eV.", "With spin–orbit coupling it has no gap, as the valence and conduction bands, of both spins together, overlap by at least 0.75 eV. Without it there is none, as they overlap by at least 0.28 eV. The two overlaps come from different k-points, so a change in them needn't all be the coupling's.", "Spin–orbit coupling takes its largest spin moment from 0.28 to 0.07 μB."]}, "run_times": {"relaxation_and_ground_state": ["The learned potential PET-MAD, first guess at the structure, which DFT may not use (7 atoms): 35 s on 4 vCPUs (AMD EPYC).", "r²SCAN single point, 11 runs: from 11 s (7 atoms, 64 k-points, spin-polarised) to 61 s (7 atoms, 800 k-points, spin-polarised) on 4 vCPUs (Intel Xeon), summing to 5.2 min.", "r²SCAN single point, 5 runs (14 atoms, spin-polarised): from 13 s (128 k-points, light settings) to 25 s (144 k-points, light settings) on 16 vCPUs (Intel Xeon), summing to 89 s.", "r²SCAN relaxation (7 atoms, 288 k-points, spin-polarised, 6 steps): 18 s on 16 vCPUs (Intel Xeon).", "r²SCAN single point with band energies, 2 runs (7 atoms, 784 k-points, spin-polarised): 18 s (bands at 172 k-points) and 40 s (bands at 544 k-points) on 16 vCPUs (Intel Xeon).", "r²SCAN single point with band energies, 2 runs (7 atoms, 784 k-points, spin-polarised): 34 s (bands at 1 k-point) and 38 s (bands at 24 k-points) on 4 vCPUs (Intel Xeon).", "r²SCAN single point with density of states (7 atoms, 147 k-points, 1,176-point k-mesh for the density of states, spin-polarised): 31 s on 4 vCPUs (Intel Xeon).", "r²SCAN+SOC single point with density of states (7 atoms, 147 k-points, 1,176-point k-mesh for the density of states): 29 s on 16 vCPUs (Intel Xeon).", "r²SCAN+SOC single point with band energies (7 atoms, 147 k-points, bands at 11 k-points): 34 s on 4 vCPUs (Intel Xeon).", "Together these used 84 vCPU-minutes."]}}